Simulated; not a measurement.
{"molecule": "MnCp(CO)(CNMe)", "what": "The cross section and rate for the ionisation of carbonyl(cyclopentadienyl)(methyl isocyanide)manganese by electrons, with its polarisability, in the gas", "formula": "C8H8MnNO", "ligands": {"Cp": "cyclopentadienyl", "CO": "carbonyl", "CNMe": "methyl isocyanide"}, "about": "Each species is calculated as one molecule in vacuum, in its lowest form found. Molecules are chosen to fill series, and some have never been made.", "series": ["The ions of MCp(CO)(CNMe), in the gas", "The ions of MnCp(CO)L (L neutral), in the gas"], "method": {"structure": "The lowest form found of the neutral, a triplet, from starts that the learned potential OrbMol-v2 proposed. It was relaxed in ωB97X-D3(BJ), in PySCF.", "cross_section": "The binary-encounter-Bethe (BEB) model of Kim and Rudd (Phys. Rev. A 50, 3954), a formula with no fitted constant, on the binding and kinetic energies of Hartree–Fock orbitals from PySCF 2.15.1. Those are in def2-TZVP. The level with the largest share (94%) of the orbital that ωB97X-D3(BJ)'s ion lacks is moved to ωB97M-V's vertical ionisation energy, as is any that lies above that, and the others keep Hartree–Fock's energies, which are often too deep. The rates depend strongly on those levels, so they're rougher than the peak. It's the total over all the ions that a collision gives, but leaves out excitation followed by autoionisation. Orbitals of like energies are listed together. Atoms beyond Ne have that basis uncontracted, and SBKJC core potentials, after Huo and Kim (Chem. Phys. Lett. 319, 576). Ionisation from those cores is left out.", "on_G₀W₀'s_levels": "The same sum, on ωB97X-D3(BJ)'s orbitals in that basis, with their binding energies from PySCF's G₀W₀ (density-fitted, by analytic continuation), and with no level moved. Each estimates a band of the photoelectron spectrum, without spin–orbit coupling, though beyond about 20 eV a real band often breaks up into satellites. Levels that DFT puts deeper than 40 eV only keep DFT's energies, and are marked so. A level's make-up is Löwdin's, in the free atoms' orbitals. Each spin has levels of its own, which only roughly stand for the ion's multiplets.", "dipole_and_polarisability": "ωB97M-V without its VV10 term, in PySCF, with all electrons in x2c-TZVPPall and diffuse functions. The polarisability is the electronic part alone, from the dipole in small static fields."}, "checks_against_measurements": ["On 1 measured peak cross section of a transition metal's compound, BEB on Hartree–Fock's levels is off by 0.30 Å² (2.0%), but that is too few to judge. BEB on G₀W₀'s levels is off by 9.7%.", "The rates, and the cross sections away from the peak, aren't checked.", "On 23 measured first photoelectron bands of transition metals' compounds (mostly closed shells), G₀W₀ is off by a mean of 0.25 eV (2.6%) and at most 0.7 eV, which passes the limit of 5% that was set beforehand. Their deeper levels aren't checked.", "On 16 measured polarisabilities (of hydrides, halides, three metallocenes and OsO4), ωB97M-V is off by a mean of 0.31 Å³ (3.6%), which passes the limit of 6% that was set beforehand, as do its trends. It had no case like this one, so this counts as unchecked."], "doubts": ["Some of these results are doubtful; see the notes after them."], "vertical_ionisation_energy_eV": {"ωB97M-V": 5.94, "PBE0-D3(BJ)": 5.98, "r²SCAN-D4": 6.25, "B2GP-PLYP-D3(BJ)": 5.72}, "Hartree–Fock_orbitals_[binding_eV,kinetic_eV,electrons]": [[5.7, 54.6, 1, "moved to the ionisation energy"], [7.6, 104.8, 1, "moved to the ionisation energy"], [8.0, 43.6, 1], [9.0, 35.1, 2], [9.1, 41.2, 1], [12.3, 104.8, 1], [12.5, 139.2, 1], [13.3, 83.7, 1], [13.3, 95.6, 1], [13.7, 36.8, 2], [13.8, 49.6, 1], [14.1, 35.7, 3], [14.1, 52.3, 1], [14.2, 46.4, 2], [14.3, 62.3, 1], [14.8, 35.9, 3], [14.8, 59.3, 1], [15.4, 50.7, 3], [15.4, 116.1, 1], [15.7, 81.7, 1], [16.4, 53.1, 1], [17.0, 43.2, 1], [17.1, 56.2, 1], [18.0, 29.2, 4], [19.0, 26.1, 1], [19.2, 32.6, 1], [19.5, 64.5, 1], [19.9, 36.9, 4], [20.4, 61.7, 1], [20.8, 43.8, 2], [26.0, 41.5, 4], [28.5, 43.9, 2], [31.8, 38.4, 2], [35.4, 58.3, 2], [38.5, 76.6, 2], [61.5, 92.3, 2], [63.4, 91.9, 1], [69.7, 94.1, 1], [71.4, 94.4, 2], [100.6, 50.6, 1], [107.9, 51.2, 1], [306.3, 436.0, 16], [425.2, 601.7, 2], [559.6, 794.4, 2]], "BEB_cross_section_Å²": {"8 eV": 0.499, "10 eV": 1.34, "12 eV": 2.34, "15 eV": 3.97, "20 eV": 8.03, "30 eV": 14.9, "50 eV": 21.1, "70 eV": 22.8, "100 eV": 22.7, "200 eV": 18.7, "500 eV": 11.4, "1000 eV": 7.03}, "its_peak": {"eV": 82, "Å²": 23.0}, "BEB_rate_coefficient_for_Maxwellian_electrons_m³_per_s": {"kT = 2 eV": {"value": 1.6e-15, "with_the_methods'_highest_and_lowest_ionisation_energies": [1.4e-15, 1.8e-15]}, "kT = 3 eV": {"value": 7.6e-15, "with_the_methods'_highest_and_lowest_ionisation_energies": [7e-15, 8.2e-15]}, "kT = 5 eV": {"value": 3.5e-14, "with_the_methods'_highest_and_lowest_ionisation_energies": [3.4e-14, 3.7e-14]}, "kT = 10 eV": {"value": 1.6e-13, "with_the_methods'_highest_and_lowest_ionisation_energies": [1.6e-13, 1.6e-13]}}, "on_G₀W₀'s_levels": {"G₀W₀_levels_[binding_eV,kinetic_eV,electrons,make-up]": [[5.9, 117.1, 1, "73% Mn 3d"], [6.2, 110.8, 1, "68% Mn 3d"], [6.6, 84.1, 1, "54% C 2p, 34% Mn 3d"], [7.3, 132.6, 2, "78% Mn 3d"], [7.6, 148.6, 1, "88% Mn 3d"], [8.7, 39.7, 2, "86% C 2p"], [8.8, 46.5, 1, "80% C 2p"], [9.2, 87.8, 1, "48% C 2p, 47% Mn 3d"], [12.6, 41.5, 3, "57% C 2p"], [12.7, 37.4, 6, "68% C 2p"], [13.0, 41.1, 3, "57% C 2p"], [13.5, 37.1, 2, "67% C 2p, 26% H 1s"], [13.5, 51.4, 2, "44% C 2p"], [14.1, 52.6, 4, "62% O 2p, 32% C 2p"], [14.5, 43.1, 2, "48% C 2p"], [16.7, 29.8, 4, "50% C 2p, 22% H 1s"], [17.2, 28.4, 2, "54% C 2p, 29% H 1s"], [17.3, 61.7, 2, "40% O 2p, 22% C 2s"], [17.6, 37.7, 3, "47% C 2p, 25% C 2s"], [17.6, 40.7, 1, "42% C 2p, 25% C 2s"], [18.8, 43.6, 2, "33% C 2p, 22% N 2p"], [22.1, 42.3, 4, "55% C 2s, 30% C 2p"], [25.2, 45.8, 2, "40% C 2s, 37% N 2p"], [26.6, 39.1, 2, "63% C 2s, 25% C 2p"], [30.0, 58.8, 2, "50% N 2s, 25% C 2s"], [32.8, 77.9, 2, "58% O 2s"], [55.1, 92.5, 2, "98% Mn 3p", "DFT's"], [55.9, 92.1, 1, "98% Mn 3p", "DFT's"], [58.0, 93.3, 3, "98% Mn 3p", "DFT's"], [88.1, 50.4, 1, "96% Mn 3s", "DFT's"], [90.6, 50.8, 1, "96% Mn 3s", "DFT's"], [280.3, 435.4, 16, "99% C 1s", "DFT's"], [393.6, 601.1, 2, "99% N 1s", "DFT's"], [523.6, 793.7, 2, "100% O 1s", "DFT's"]], "BEB_cross_section_Å²": {"8 eV": 0.494, "10 eV": 1.55, "12 eV": 2.73, "15 eV": 5.35, "20 eV": 10.7, "30 eV": 18.8, "50 eV": 25.6, "70 eV": 27.4, "100 eV": 27.0, "200 eV": 22.2, "500 eV": 13.4, "1000 eV": 8.26}, "its_peak": {"eV": 78, "Å²": 27.5}, "BEB_rate_coefficient_for_Maxwellian_electrons_m³_per_s": {"kT = 2 eV": 1.8e-15, "kT = 3 eV": 9.3e-15, "kT = 5 eV": 4.5e-14, "kT = 10 eV": 2e-13}, "agreement": "Its first level, at 5.93 eV, is within 1% of ωB97M-V's vertical ionisation energy. Its peak is 20% above that on Hartree–Fock's levels, and its rate at kT = 3 eV is 22% above theirs."}, "in_ωB97M-V": {"dipole_moment_D": 5.71, "mean_polarisability_Å³": 20.6}, "atoms_in_ωB97X-D3(BJ)_Å": "Mn 0.000 0.000 0.000; C 2.166 -0.038 0.369; C 1.695 1.294 0.548; C 0.720 1.285 1.577; C 0.611 -0.065 2.068; C 1.520 -0.867 1.332; H 2.917 -0.361 -0.352; H 1.998 2.161 -0.040; H 0.177 2.147 1.963; H -0.028 -0.396 2.886; H 1.668 -1.942 1.448; C -1.758 0.251 0.258; O -2.872 0.442 0.502; C -0.042 -0.673 -1.808; N -0.050 -1.083 -2.898; C -0.100 -1.584 -4.224; H -1.086 -2.029 -4.420; H 0.071 -0.761 -4.933; H 0.679 -2.347 -4.367", "notes_on_the_results": {"doubts": ["The methods disagree on the spin of MnCp(CO)(CNMe): the singlet is lower in B2GP-PLYP-D3(BJ), by up to 0.10 eV. The relaxed MnCp(CO)(CNMe) is taken as the triplet in every method.", "In the reference determinant of B2GP-PLYP-D3(BJ), MnCp(CO)(CNMe) is a mixture of spins (⟨S²⟩ is 2.58, against 2.00 for a pure triplet), which makes B2GP-PLYP-D3(BJ) less sure."]}, "run_times": ["ωB97X-D3(BJ) relaxations of a neutral species, with its vibrations, and its single points in four functionals and with spin–orbit coupling, and its ions at that structure, its Hartree–Fock orbitals and its dipole in small fields, in PySCF (19 atoms): 3,567 s on 16 vCPUs (Intel Xeon).", "ωB97X-D3(BJ) single points of a neutral and its cation, with the neutral's Hartree–Fock orbitals and G0W0 levels, in PySCF (19 atoms): 699 s on 16 vCPUs (AMD EPYC)."]}